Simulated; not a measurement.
{"material": "TaRu on AlN(000-1)", "family": "contacts to nitride semiconductors", "design": {"semiconductor": "AlN", "face": "(000-1)", "contact": "TaRu"}, "name": "TaRu on AlN(000-1)", "semiconductor": "AlN", "semiconductor_face": "(000-1)", "contact": "TaRu", "contact_structure": "relaxed from COD 1523017", "contact_space_group": "P4/mmm", "spin": "none, so any magnetic order is left out", "terminating_element": null, "segregated_element": null, "method": "Periodic cells of alternating semiconductor and contact, each with two interfaces and its own orientation of the contact, which takes the strain. The learned potential PET-MAD chose each cell's endings and arrangement. Our DFT code then relaxed all but the semiconductor's middle in r²SCAN (PAW, 480 eV). A barrier joins r²SCAN's Fermi level to the bulk's HSE06 band edges through the electrostatic potential in that middle, with spin–orbit coupling in the valence edge. It is the named face's, and the interface energy is the mean of that face's and the opposite one's. The interface energy is against the bulk semiconductor and the strained contact, whose strain energy is the learned potential's, at the chemical potentials given, which are in the middle of any range that is left free, and against the pure element for any added atoms. That with no reservoir has each cell at the potentials that favour it least, of those that the two crystals allow. A relaxation has settled once its forces are under 0.12 eV/Å and the next step promises under 0.03 eV, or once they are under 0.35 eV/Å and two steps have gained under 0.03 eV.", "check_against_measurements": {"summary": "This method failed its comparison with measurements on such contacts. Against published electron barriers of 13 contacts on GaN and AlN, it was 1.16 eV off (root mean square), though studies of n-type and p-type layers differ by more than that among themselves. Within one study, the difference between two contacts was 1.00 eV off, which is worse than the 0.42 eV of predicting none. AlGaN₂, BN, most compounds and interface energies are unchecked. That comparison came before the search was made to favour stoichiometric faces, and a rerun of most of its cases was still worse than predicting none. The calculated gaps of GaN and AlN are 3.15 and 5.61 eV, against a measured 3.43 (Liu et al., MRS Proceedings) and 6.02 (Physical Review B 82, 075208, 2010). So these values are this method's, and aren't known to be a real contact's.", "properties": {}}, "notes": ["on this polar face the barrier is rough, as the potential's slope in the semiconductor's middle is followed in a straight line to the face", "every interface is clean and at 0 K; the search lets the outer 3 to 4 Å of each crystal mix, which for a reactive metal can take up most or all of the contact, as that may be only 11 Å thick", "the search is short and can miss the lowest arrangement, and the barriers have no image lowering or band bending", "the k-mesh is shifted to leave out the zone's centre, so states at a band's very edge aren't sampled; a negative barrier means that the Fermi level lies in the band, and its size is rough", "VASP supplied the band edges' small steps from the k-mesh to the true extrema, and the spin–orbit shift", "in choosing the cells, any more or less N than a stoichiometric face has was priced at whichever end of the semiconductor's range of chemical potentials favours it least", "the search could add or remove outer atoms, so the element that meets the contact needn't be the one that usually ends this face"], "caution": "Some of these results are doubtful; see the notes after them.", "electron_barrier_eV": 2.36, "hole_barrier_eV": 3.24, "hse06_band_gap_eV": 5.61, "interface_energy_J_per_m2": 2.04, "interface_energy_with_no_reservoir_J_per_m2": 2.04, "values_are": "means over the cells", "cells_without_a_result": 0, "barrier_standard_error_eV": 0.14, "barrier_standard_error_is": "from the 0.27 eV by which such a contact's cells usually scatter", "chemical_potentials_against_the_elements_eV": {"Al": -1.63, "N": -1.63, "Ta": -0.35, "Ru": -0.35}, "cells": [{"contact_face": "(110)", "contact_strains_percent": [2.4, 0.6], "area_angstrom2": 75.2, "formula": "Al81N81Ru35Ta35", "electron_barrier_eV": 2.56, "hole_barrier_eV": 3.05, "interface_energy_J_per_m2": 1.94, "rough_electron_barrier_at_the_opposite_face_eV": 2.73, "k_mesh": [4, 4, 1], "largest_force_eV_per_angstrom": 0.118, "relaxation_settled": true, "thickest_mixed_layer_angstrom": 0.0, "contact_atoms": 70, "contact_atoms_over_3.6_angstrom_from_the_semiconductors": 50, "structure_from_the_learned_potential": {"lattice_angstrom": [[6.212, 5.38, 0.0], [-4.659, 8.069, 0.0], [-0.879, 4.082, 37.618]], "species": ["Ta", "Ru", "Ta", "Ta", "Ru", "Ta", "Ru", "Ru", "Ta", "Ru", "Ru", "Ta", "Ru", "Ta", "Ru", "Ru", "Ta", "Ru", "Ta", "Ta", "Al", "Al", "Al", "Al", "Al", "Al", "Al", "Al", "Al", "N", "N", "N", "N", "N", "N", "N", "N", "N", "Al", "Al", "Al", "Al", "Al", "Al", "Al", "Al", "Al", "N", "N", "N", "N", "N", "N", "N", "N", "N", "Al", "Al", "Al", "Al", "Al", "Al", "Al", "Al", "Al", "N", "N", "N", "N", "N", "N", "N", "N", "N", "Al", "Al", "Al", "Al", "Al", "Al", "Al", "Al", "Al", "N", "N", "N", "N", "N", "N", "N", "N", "N", "Al", "Al", "Al", "Al", "Al", "Al", "Al", "Al", "Al", "N", "N", "N", "N", "N", "N", "N", "N", "N", "Al", "Al", "Al", "Al", "Al", "Al", "Al", "Al", "Al", "N", "N", "N", "N", "N", "N", "N", "N", "N", "Al", "Al", "Al", "Al", "Al", "Al", "Al", "Al", "Al", "N", "N", "N", "N", "N", "N", "N", "N", "N", "Al", "Al", "Al", "Al", "Al", "Al", "Al", "Al", "Al", "N", "N", "N", "N", "N", "N", "N", "N", "N", "Al", "Al", "Al", "Al", "Al", "Al", "Al", "Al", "Al", "N", "N", "N", "N", "N", "N", "N", "N", "N", "Ta", "Ta", "Ta", "Ta", "Ta", "Ru", "Ru", "Ru", "Ru", "Ru", "Ta", "Ta", "Ru", "Ru", "Ru", "Ta", "Ta", "Ru", "Ru", "Ta", "Ru", "Ru", "Ru", "Ru", "Ru", "Ta", "Ta", "Ta", "Ta", "Ta", "Ru", "Ru", "Ru", "Ru", "Ru", "Ta", "Ta", "Ta", "Ta", "Ta", "Ru", "Ru", "Ru", "Ru", "Ru", "Ta", "Ta", "Ta", "Ta", "Ta"], "cartesian_positions_angstrom": [[1.058, 7.764, -14.795], [-0.544, 5.296, -14.845], [4.626, 8.259, -14.802], [-2.506, 7.154, -14.741], [2.689, 10.138, -14.829], [1.67, 3.605, -14.601], [-1.321, 9.588, -14.735], [3.383, 5.884, -14.736], [0.409, 11.899, -14.745], [0.276, 1.005, -14.69], [-0.903, 7.432, -12.798], [0.746, 9.541, -12.797], [3.165, 8.097, -12.718], [1.442, 6.003, -12.692], [2.112, 12.17, -12.678], [0.152, 3.314, -12.595], [-1.935, 5.069, -12.632], [3.458, 3.687, -12.632], [-2.804, 9.272, -12.489], [4.809, 6.075, -12.501], [4.62, 8.133, -10.341], [1.635, 8.068, -10.356], [-1.429, 8.004, -10.327], [3.112, 5.296, -10.337], [-4.545, 7.996, -10.291], [-0.089, 5.323, -10.296], [1.516, 2.8, -10.23], [-0.062, 10.824, -10.274], [2.974, 10.76, -10.168], [4.698, 6.261, -9.846], [-3.014, 8.999, -9.792], [1.528, 6.235, -9.812], [0.07, 8.99, -9.715], [-1.61, 6.239, -9.64], [-0.054, 3.579, -9.588], [3.098, 8.965, -9.579], [3.072, 3.6, -9.568], [1.484, 11.665, -9.559], [4.668, 6.282, -7.812], [-3.077, 8.981, -7.79], [1.544, 6.269, -7.797], [0.022, 8.976, -7.775], [-1.563, 6.264, -7.729], [-0.02, 3.581, -7.7], [3.101, 8.958, -7.699], [3.104, 3.589, -7.69], [1.537, 11.657, -7.681], [0.013, 0.03, -7.213], [3.113, 5.405, -7.21], [-1.543, 8.076, -7.212], [1.542, 8.046, -7.186], [0.007, 5.384, -7.177], [1.546, 2.681, -7.169], [4.651, 8.043, -7.165], [-0.008, 10.749, -7.141], [3.1, 10.758, -7.141], [-3.104, 5.379, -5.244], [-1.55, 8.073, -5.278], [-0.002, 10.753, -5.244], [-1.556, 2.679, -5.257], [0.006, 5.384, -5.262], [1.546, 8.06, -5.268], [0.004, 0.014, -5.276], [1.55, 2.685, -5.258], [3.109, 5.392, -5.276], [1.552, 11.665, -4.691], [-3.102, 8.964, -4.689], [3.101, 3.594, -4.694], [3.1, 8.959, -4.688], [-1.549, 6.281, -4.689], [-0.001, 8.96, -4.682], [4.661, 6.271, -4.685], [-0.004, 3.586, -4.691], [1.557, 6.273, -4.684], [1.553, 11.656, -2.781], [-3.106, 8.966, -2.781], [3.106, 3.586, -2.781], [3.106, 8.966, -2.781], [-1.553, 6.276, -2.781], [0.0, 8.966, -2.781], [4.659, 6.276, -2.781], [0.0, 3.586, -2.781], [1.553, 6.276, -2.781], [-3.106, 5.38, -2.193], [-1.553, 8.069, -2.193], [0.0, 10.759, -2.193], [-1.553, 2.69, -2.193], [0.0, 5.38, -2.193], [1.553, 8.069, -2.193], [0.0, 0.0, -2.193], [1.553, 2.69, -2.193], [3.106, 5.38, -2.193], [-3.106, 5.38, -0.294], [-1.553, 8.069, -0.294], [0.0, 10.759, -0.294], [-1.553, 2.69, -0.294], [0.0, 5.38, -0.294], [1.553, 8.069, -0.294], [0.0, 0.0, -0.294], [1.553, 2.69, -0.294], [3.106, 5.38, -0.294], [1.553, 11.656, 0.294], [-3.106, 8.966, 0.294], [3.106, 3.586, 0.294], [3.106, 8.966, 0.294], [-1.553, 6.276, 0.294], [0.0, 8.966, 0.294], [4.659, 6.276, 0.294], [0.0, 3.586, 0.294], [1.553, 6.276, 0.294], [1.553, 11.656, 2.193], [-3.106, 8.966, 2.193], [3.106, 3.586, 2.193], [3.106, 8.966, 2.193], [-1.553, 6.276, 2.193], [0.0, 8.966, 2.193], [4.659, 6.276, 2.193], [0.0, 3.586, 2.193], [1.553, 6.276, 2.193], [-3.106, 5.38, 2.781], [-1.553, 8.069, 2.781], [0.0, 10.759, 2.781], [-1.553, 2.69, 2.781], [0.0, 5.38, 2.781], [1.553, 8.069, 2.781], [0.0, 0.0, 2.781], [1.553, 2.69, 2.781], [3.106, 5.38, 2.781], [-3.104, 5.378, 4.67], [-1.548, 8.071, 4.673], [-0.0, 10.754, 4.675], [-1.553, 2.689, 4.67], [0.0, 5.38, 4.67], [1.551, 8.069, 4.671], [0.005, 0.004, 4.676], [1.553, 2.688, 4.676], [3.107, 5.381, 4.673], [1.555, 11.654, 5.264], [-3.095, 8.963, 5.288], [3.106, 3.587, 5.269], [3.103, 8.962, 5.28], [-1.552, 6.278, 5.28], [0.004, 8.959, 5.3], [4.658, 6.279, 5.28], [-0.005, 3.589, 5.279], [1.548, 6.28, 5.283], [1.545, 11.659, 7.139], [3.101, 3.586, 7.152], [-1.548, 6.284, 7.158], [-0.009, 3.586, 7.165], [3.109, 8.952, 7.161], [1.546, 6.282, 7.166], [4.655, 6.281, 7.169], [-3.088, 8.967, 7.182], [0.011, 8.959, 7.198], [1.546, 2.698, 7.754], [3.089, 5.384, 7.759], [-4.653, 8.07, 7.746], [0.002, 10.762, 7.757], [-0.01, 5.387, 7.792], [-3.102, 5.373, 7.752], [4.651, 8.072, 7.797], [1.574, 8.062, 7.835], [-1.534, 8.05, 7.838], [3.039, 10.792, 9.594], [3.053, 5.344, 9.63], [-0.039, 5.358, 9.664], [1.548, 2.745, 9.643], [-4.639, 8.05, 9.62], [-0.004, 10.822, 9.642], [4.676, 8.065, 9.692], [1.593, 8.06, 9.731], [-1.512, 8.06, 9.748], [4.633, 6.232, 10.169], [-3.093, 9.002, 10.163], [3.097, 3.59, 10.193], [1.511, 6.242, 10.346], [1.559, 11.67, 10.202], [-0.015, 3.587, 10.249], [0.076, 9.014, 10.253], [3.149, 9.014, 10.377], [-1.596, 6.21, 10.386], [-2.181, 4.811, 12.114], [4.668, 5.921, 12.165], [-3.067, 9.116, 12.172], [1.27, 5.584, 12.378], [0.159, 9.353, 12.283], [3.083, 3.371, 12.404], [1.762, 12.127, 12.368], [-0.125, 3.087, 12.454], [2.84, 7.825, 12.412], [-1.316, 7.217, 12.491], [0.181, 11.652, 14.294], [1.403, 3.29, 14.531], [-1.551, 9.34, 14.502], [2.378, 9.949, 14.382], [-0.842, 5.102, 14.489], [-2.779, 6.942, 14.493], [4.283, 8.105, 14.386], [-0.02, 0.801, 14.484], [3.111, 5.64, 14.392], [0.802, 7.487, 14.29], [-1.0, 7.235, 16.556], [3.334, 3.501, 16.548], [2.694, 7.821, 16.542], [1.684, 12.0, 16.574], [-0.486, 2.913, 16.617], [0.474, 9.503, 16.304], [4.524, 5.879, 16.572], [-2.364, 4.855, 16.747], [-3.012, 9.084, 16.711], [1.142, 5.477, 16.292], [-1.019, 9.431, 18.629], [2.789, 5.644, 18.643], [1.973, 9.877, 18.663], [-0.228, 0.728, 18.69], [-0.39, 5.134, 18.605], [0.131, 11.81, 18.825], [4.14, 8.041, 18.866], [-2.62, 6.944, 18.623], [1.444, 3.231, 18.382], [0.808, 7.518, 18.504], [2.869, 3.444, 20.702], [2.274, 7.764, 20.77], [2.063, 12.07, 20.748], [-0.148, 2.961, 20.684], [-0.778, 7.28, 20.724], [4.461, 5.828, 20.973], [-2.241, 4.792, 20.624], [-2.905, 9.089, 20.492], [1.073, 5.379, 20.73], [0.464, 9.796, 20.949]]}, "structure_relaxed_in_r2scan": {"lattice_angstrom": [[6.212, 5.38, 0.0], [-4.659, 8.069, 0.0], [-0.808, 4.094, 37.738]], "species": ["Ta", "Ru", "Ta", "Ta", "Ru", "Ta", "Ru", "Ru", "Ta", "Ru", "Ru", "Ta", "Ru", "Ta", "Ru", "Ru", "Ta", "Ru", "Ta", "Ta", "Al", "Al", "Al", "Al", "Al", "Al", "Al", "Al", "Al", "N", "N", "N", "N", "N", "N", "N", "N", "N", "Al", "Al", "Al", "Al", "Al", "Al", "Al", "Al", "Al", "N", "N", "N", "N", "N", "N", "N", "N", "N", "Al", "Al", "Al", "Al", "Al", "Al", "Al", "Al", "Al", "N", "N", "N", "N", "N", "N", "N", "N", "N", "Al", "Al", "Al", "Al", "Al", "Al", "Al", "Al", "Al", "N", "N", "N", "N", "N", "N", "N", "N", "N", "Al", "Al", "Al", "Al", "Al", "Al", "Al", "Al", "Al", "N", "N", "N", "N", "N", "N", "N", "N", "N", "Al", "Al", "Al", "Al", "Al", "Al", "Al", "Al", "Al", "N", "N", "N", "N", "N", "N", "N", "N", "N", "Al", "Al", "Al", "Al", "Al", "Al", "Al", "Al", "Al", "N", "N", "N", "N", "N", "N", "N", "N", "N", "Al", "Al", "Al", "Al", "Al", "Al", "Al", "Al", "Al", "N", "N", "N", "N", "N", "N", "N", "N", "N", "Al", "Al", "Al", "Al", "Al", "Al", "Al", "Al", "Al", "N", "N", "N", "N", "N", "N", "N", "N", "N", "Ta", "Ta", "Ta", "Ta", "Ta", "Ru", "Ru", "Ru", "Ru", "Ru", "Ta", "Ta", "Ru", "Ru", "Ru", "Ta", "Ta", "Ru", "Ru", "Ta", "Ru", "Ru", "Ru", "Ru", "Ru", "Ta", "Ta", "Ta", "Ta", "Ta", "Ru", "Ru", "Ru", "Ru", "Ru", "Ta", "Ta", "Ta", "Ta", "Ta", "Ru", "Ru", "Ru", "Ru", "Ru", "Ta", "Ta", "Ta", "Ta", "Ta"], "cartesian_positions_angstrom": [[1.08, 7.883, -14.92], [-0.484, 5.382, -14.817], [4.631, 8.281, -14.808], [-2.474, 7.243, -14.774], [2.716, 10.217, -14.792], [1.659, 3.688, -14.687], [-1.303, 9.663, -14.727], [3.358, 5.949, -14.772], [0.427, 11.855, -14.92], [0.28, 1.045, -14.752], [-0.867, 7.502, -12.799], [0.742, 9.619, -12.909], [3.21, 8.152, -12.695], [1.431, 6.046, -12.813], [2.1, 12.269, -12.7], [0.127, 3.326, -12.645], [-1.952, 5.148, -12.64], [3.373, 3.756, -12.646], [-2.798, 9.346, -12.576], [4.783, 6.035, -12.613], [4.619, 8.116, -10.357], [1.608, 8.067, -10.355], [-1.462, 8.017, -10.338], [3.109, 5.333, -10.326], [-4.572, 8.012, -10.29], [-0.054, 5.344, -10.302], [1.532, 2.795, -10.251], [-0.077, 10.823, -10.284], [2.967, 10.747, -10.167], [4.697, 6.27, -9.783], [-3.032, 8.995, -9.763], [1.531, 6.255, -9.754], [0.052, 8.986, -9.704], [-1.605, 6.234, -9.66], [-0.043, 3.588, -9.615], [3.09, 8.956, -9.584], [3.073, 3.614, -9.565], [1.478, 11.662, -9.565], [4.671, 6.282, -7.821], [-3.079, 8.979, -7.808], [1.548, 6.27, -7.801], [0.022, 8.976, -7.79], [-1.563, 6.258, -7.757], [-0.014, 3.582, -7.74], [3.1, 8.95, -7.722], [3.104, 3.594, -7.71], [1.534, 11.655, -7.703], [0.015, 0.022, -7.198], [3.116, 5.404, -7.186], [-1.542, 8.069, -7.206], [1.54, 8.049, -7.169], [0.004, 5.382, -7.171], [1.547, 2.684, -7.165], [4.657, 8.052, -7.163], [-0.01, 10.75, -7.134], [3.1, 10.754, -7.144], [-3.106, 5.378, -5.256], [-1.55, 8.071, -5.289], [-0.004, 10.753, -5.252], [-1.552, 2.68, -5.268], [0.003, 5.382, -5.271], [1.547, 8.061, -5.272], [0.004, 0.013, -5.284], [1.55, 2.684, -5.268], [3.109, 5.393, -5.278], [1.551, 11.665, -4.683], [-3.1, 8.962, -4.682], [3.101, 3.594, -4.685], [3.104, 8.96, -4.681], [-1.551, 6.28, -4.683], [-0.001, 8.959, -4.676], [4.663, 6.273, -4.676], [-0.002, 3.586, -4.682], [1.554, 6.273, -4.677], [1.553, 11.656, -2.781], [-3.106, 8.966, -2.781], [3.106, 3.586, -2.781], [3.106, 8.966, -2.781], [-1.553, 6.276, -2.781], [0.0, 8.966, -2.781], [4.659, 6.276, -2.781], [0.0, 3.586, -2.781], [1.553, 6.276, -2.781], [-3.106, 5.38, -2.193], [-1.553, 8.069, -2.193], [0.0, 10.759, -2.193], [-1.553, 2.69, -2.193], [0.0, 5.38, -2.193], [1.553, 8.069, -2.193], [0.0, 0.0, -2.193], [1.553, 2.69, -2.193], [3.106, 5.38, -2.193], [-3.106, 5.38, -0.294], [-1.553, 8.069, -0.294], [0.0, 10.759, -0.294], [-1.553, 2.69, -0.294], [0.0, 5.38, -0.294], [1.553, 8.069, -0.294], [0.0, 0.0, -0.294], [1.553, 2.69, -0.294], [3.106, 5.38, -0.294], [1.553, 11.656, 0.294], [-3.106, 8.966, 0.294], [3.106, 3.586, 0.294], [3.106, 8.966, 0.294], [-1.553, 6.276, 0.294], [0.0, 8.966, 0.294], [4.659, 6.276, 0.294], [0.0, 3.586, 0.294], [1.553, 6.276, 0.294], [1.553, 11.656, 2.193], [-3.106, 8.966, 2.193], [3.106, 3.586, 2.193], [3.106, 8.966, 2.193], [-1.553, 6.276, 2.193], [0.0, 8.966, 2.193], [4.659, 6.276, 2.193], [0.0, 3.586, 2.193], [1.553, 6.276, 2.193], [-3.106, 5.38, 2.781], [-1.553, 8.069, 2.781], [0.0, 10.759, 2.781], [-1.553, 2.69, 2.781], [0.0, 5.38, 2.781], [1.553, 8.069, 2.781], [0.0, 0.0, 2.781], [1.553, 2.69, 2.781], [3.106, 5.38, 2.781], [-3.107, 5.38, 4.678], [-1.548, 8.07, 4.679], [0.001, 10.755, 4.684], [-1.558, 2.687, 4.677], [-0.002, 5.381, 4.68], [1.549, 8.068, 4.677], [0.005, 0.003, 4.684], [1.552, 2.687, 4.686], [3.105, 5.381, 4.682], [1.556, 11.656, 5.262], [-3.093, 8.96, 5.278], [3.108, 3.587, 5.258], [3.099, 8.964, 5.269], [-1.556, 6.279, 5.271], [0.004, 8.959, 5.289], [4.659, 6.276, 5.267], [-0.01, 3.587, 5.26], [1.548, 6.281, 5.274], [1.55, 11.664, 7.155], [3.104, 3.585, 7.156], [-1.548, 6.286, 7.164], [-0.013, 3.58, 7.157], [3.101, 8.952, 7.164], [1.547, 6.282, 7.177], [4.654, 6.279, 7.17], [-3.088, 8.964, 7.188], [0.012, 8.956, 7.201], [1.545, 2.698, 7.72], [3.093, 5.381, 7.735], [-4.655, 8.076, 7.737], [0.007, 10.759, 7.73], [-0.013, 5.377, 7.752], [-3.099, 5.373, 7.733], [4.644, 8.072, 7.763], [1.568, 8.065, 7.824], [-1.532, 8.055, 7.826], [3.047, 10.787, 9.598], [3.063, 5.336, 9.631], [-0.06, 5.331, 9.638], [1.542, 2.742, 9.617], [-4.642, 8.063, 9.642], [0.009, 10.82, 9.63], [4.65, 8.067, 9.675], [1.595, 8.064, 9.754], [-1.501, 8.063, 9.764], [4.626, 6.246, 10.156], [-3.087, 9.016, 10.15], [3.099, 3.573, 10.13], [1.488, 6.216, 10.256], [1.567, 11.68, 10.175], [-0.029, 3.56, 10.192], [0.083, 9.033, 10.287], [3.144, 9.016, 10.37], [-1.59, 6.204, 10.356], [-2.167, 4.832, 12.138], [4.647, 6.059, 12.17], [-3.035, 9.127, 12.163], [1.383, 5.729, 12.273], [0.316, 9.527, 12.306], [3.208, 3.613, 12.342], [1.769, 12.22, 12.373], [-0.18, 3.071, 12.404], [2.881, 7.905, 12.528], [-1.261, 7.264, 12.457], [0.262, 11.913, 14.395], [1.518, 3.398, 14.312], [-1.382, 9.423, 14.397], [2.379, 10.031, 14.422], [-0.713, 5.154, 14.439], [-2.71, 6.944, 14.438], [4.35, 8.142, 14.572], [0.089, 0.896, 14.48], [3.08, 5.738, 14.484], [0.749, 7.596, 14.263], [-0.961, 7.291, 16.544], [3.23, 3.581, 16.551], [2.375, 7.871, 16.554], [1.881, 12.162, 16.6], [-0.006, 3.076, 16.562], [0.483, 9.734, 16.43], [4.603, 6.109, 16.812], [-2.297, 4.741, 16.751], [-2.856, 9.211, 16.524], [1.17, 5.533, 16.366], [-1.167, 9.498, 18.666], [2.645, 5.718, 18.672], [1.975, 10.008, 18.68], [0.372, 0.904, 18.682], [-0.372, 5.195, 18.656], [0.213, 12.098, 18.893], [4.273, 8.053, 18.749], [-2.538, 6.918, 18.665], [1.547, 3.348, 18.631], [0.771, 7.651, 18.67], [2.986, 3.569, 20.825], [2.276, 7.862, 20.834], [2.26, 12.176, 20.81], [-0.026, 3.038, 20.796], [-0.832, 7.32, 20.806], [4.58, 6.005, 20.802], [-2.222, 4.637, 20.62], [-2.796, 9.194, 20.773], [1.118, 5.492, 20.839], [0.522, 9.952, 20.934]]}}, {"contact_face": "(110)", "contact_strains_percent": [2.2, -1.9], "area_angstrom2": 58.5, "formula": "Al63N63Ru28Ta28", "electron_barrier_eV": 2.18, "hole_barrier_eV": 3.43, "interface_energy_J_per_m2": 1.99, "rough_electron_barrier_at_the_opposite_face_eV": 2.88, "k_mesh": [6, 4, 1], "largest_force_eV_per_angstrom": 0.094, "relaxation_settled": true, "thickest_mixed_layer_angstrom": 0.0, "contact_atoms": 56, "contact_atoms_over_3.6_angstrom_from_the_semiconductors": 40, "structure_from_the_learned_potential": {"lattice_angstrom": [[4.659, 2.69, 0.0], [-7.765, 8.069, 0.0], [3.85, -2.903, 38.163]], "species": ["Ta", "Ru", "Ta", "Ru", "Ta", "Ta", "Ru", "Ru", "Ru", "Ru", "Ta", "Ru", "Ta", "Ta", "Ru", "Ta", "Al", "Al", "Al", "Al", "Al", "Al", "Al", "N", "N", "N", "N", "N", "N", "N", "Al", "Al", "Al", "Al", "Al", "Al", "Al", "N", "N", "N", "N", "N", "N", "N", "Al", "Al", "Al", "Al", "Al", "Al", "Al", "N", "N", "N", "N", "N", "N", "N", "Al", "Al", "Al", "Al", "Al", "Al", "Al", "N", "N", "N", "N", "N", "N", "N", "Al", "Al", "Al", "Al", "Al", "Al", "Al", "N", "N", "N", "N", "N", "N", "N", "Al", "Al", "Al", "Al", "Al", "Al", "Al", "N", "N", "N", "N", "N", "N", "N", "Al", "Al", "Al", "Al", "Al", "Al", "Al", "N", "N", "N", "N", "N", "N", "N", "Al", "Al", "Al", "Al", "Al", "Al", "Al", "N", "N", "N", "N", "N", "N", "N", "Al", "Al", "Al", "Al", "Al", "Al", "Al", "N", "N", "N", "N", "N", "N", "N", "Ta", "Ta", "Ta", "Ta", "Ru", "Ru", "Ru", "Ru", "Ru", "Ru", "Ta", "Ta", "Ta", "Ru", "Ru", "Ta", "Ru", "Ru", "Ru", "Ru", "Ta", "Ta", "Ta", "Ta", "Ru", "Ru", "Ru", "Ru", "Ta", "Ta", "Ta", "Ta", "Ru", "Ru", "Ru", "Ru", "Ta", "Ta", "Ta", "Ta"], "cartesian_positions_angstrom": [[-1.585, 5.125, -14.963], [0.704, 6.472, -14.997], [-4.573, 6.556, -14.877], [-2.225, 7.913, -14.965], [-7.615, 8.07, -14.812], [1.394, 3.614, -14.817], [-1.131, 2.532, -14.909], [-5.111, 9.156, -14.859], [-3.047, 5.833, -12.954], [-0.22, 4.461, -12.856], [-0.79, 7.147, -12.78], [-5.784, 7.169, -12.734], [-2.591, 3.185, -12.682], [-3.562, 8.894, -12.654], [2.767, 3.257, -12.674], [0.64, 1.534, -12.68], [-3.109, 5.408, -10.381], [0.019, 5.353, -10.353], [-4.814, 7.98, -10.304], [4.584, 2.697, -10.276], [-1.569, 8.147, -10.266], [1.618, 2.745, -10.253], [-1.412, 2.627, -10.197], [-3.03, 3.566, -9.796], [-3.211, 8.944, -9.769], [-1.528, 6.302, -9.738], [1.482, 0.914, -9.666], [0.064, 3.605, -9.617], [-4.654, 6.248, -9.605], [3.124, 3.581, -9.528], [-3.082, 3.589, -7.803], [-1.544, 6.282, -7.799], [-3.144, 8.957, -7.774], [1.526, 0.9, -7.74], [-4.656, 6.267, -7.731], [0.023, 3.6, -7.719], [3.107, 3.58, -7.658], [-1.579, 8.069, -7.206], [0.018, 5.407, -7.201], [-3.086, 5.37, -7.203], [-4.678, 8.069, -7.183], [-1.546, 2.707, -7.168], [-3.104, 10.732, -7.157], [1.547, 2.679, -7.133], [-4.662, 8.068, -5.268], [-3.097, 5.376, -5.281], [-1.561, 8.066, -5.28], [-1.554, 2.702, -5.257], [0.005, 5.393, -5.277], [0.006, -0.012, -5.252], [1.549, 2.686, -5.24], [1.553, 0.891, -4.676], [-4.66, 6.269, -4.703], [-3.109, 8.957, -4.682], [-3.106, 3.59, -4.683], [-1.552, 6.277, -4.693], [3.11, 3.589, -4.688], [-0.001, 3.598, -4.685], [1.553, 0.897, -2.781], [-4.659, 6.276, -2.781], [-3.106, 8.966, -2.781], [-3.106, 3.586, -2.781], [-1.553, 6.276, -2.781], [3.106, 3.586, -2.781], [0.0, 3.586, -2.781], [-4.659, 8.069, -2.193], [-3.106, 5.38, -2.193], [-1.553, 8.069, -2.193], [-1.553, 2.69, -2.193], [0.0, 5.38, -2.193], [0.0, 0.0, -2.193], [1.553, 2.69, -2.193], [-4.659, 8.069, -0.294], [-3.106, 5.38, -0.294], [-1.553, 8.069, -0.294], [-1.553, 2.69, -0.294], [0.0, 5.38, -0.294], [0.0, 0.0, -0.294], [1.553, 2.69, -0.294], [1.553, 0.897, 0.294], [-4.659, 6.276, 0.294], [-3.106, 8.966, 0.294], [-3.106, 3.586, 0.294], [-1.553, 6.276, 0.294], [3.106, 3.586, 0.294], [0.0, 3.586, 0.294], [1.553, 0.897, 2.193], [-4.659, 6.276, 2.193], [-3.106, 8.966, 2.193], [-3.106, 3.586, 2.193], [-1.553, 6.276, 2.193], [3.106, 3.586, 2.193], [0.0, 3.586, 2.193], [-4.659, 8.069, 2.781], [-3.106, 5.38, 2.781], [-1.553, 8.069, 2.781], [-1.553, 2.69, 2.781], [0.0, 5.38, 2.781], [0.0, 0.0, 2.781], [1.553, 2.69, 2.781], [-4.659, 8.073, 4.679], [-3.104, 5.385, 4.66], [-1.553, 8.076, 4.665], [-1.551, 2.679, 4.663], [-0.002, 5.38, 4.67], [-0.001, 0.002, 4.679], [1.559, 2.684, 4.676], [1.549, 0.892, 5.304], [-4.657, 6.275, 5.283], [-3.101, 8.967, 5.294], [-3.099, 3.591, 5.257], [-1.56, 6.288, 5.277], [3.106, 3.583, 5.31], [-0.001, 3.578, 5.263], [-3.086, 3.598, 7.121], [-0.007, 3.563, 7.132], [-1.564, 6.302, 7.153], [-4.648, 6.274, 7.16], [-3.092, 8.971, 7.179], [1.538, 0.888, 7.197], [3.095, 3.579, 7.209], [0.006, 5.381, 7.675], [-4.646, 8.062, 7.774], [1.526, 2.686, 7.804], [-1.564, 2.707, 7.8], [-3.096, 5.374, 7.791], [-3.12, 10.738, 7.843], [-1.529, 8.087, 7.831], [0.007, 5.368, 9.482], [-4.634, 8.064, 9.628], [1.491, 2.708, 9.699], [-3.068, 5.324, 9.677], [-1.585, 2.75, 9.696], [-3.139, 10.711, 9.752], [-1.441, 8.092, 9.733], [-6.194, 8.932, 10.202], [3.057, 3.628, 10.212], [-1.502, 6.26, 10.241], [-0.037, 3.668, 10.284], [-3.202, 3.558, 10.331], [-3.088, 8.865, 10.357], [-4.531, 6.325, 10.366], [-3.01, 7.093, 12.002], [-0.203, 5.672, 12.084], [-6.211, 8.763, 12.231], [2.945, 3.814, 12.247], [0.338, 3.02, 12.46], [-3.489, 9.668, 12.493], [-2.51, 4.293, 12.494], [-5.282, 5.706, 12.507], [-1.495, 6.329, 14.454], [-4.226, 7.655, 14.493], [-3.868, 5.01, 14.435], [-1.001, 3.581, 14.47], [-2.043, 9.294, 14.506], [1.344, 4.912, 14.541], [-0.301, 1.02, 14.574], [2.2, 2.091, 14.553], [-3.618, 9.62, 16.723], [-0.636, 8.36, 16.715], [0.374, 3.0, 16.717], [-2.419, 4.326, 16.721], [-6.078, 8.512, 16.701], [-2.982, 7.053, 16.688], [2.835, 4.021, 16.684], [-0.042, 5.659, 16.689], [-4.358, 7.593, 18.886], [-1.497, 6.349, 18.91], [-0.286, 1.012, 18.879], [1.432, 4.983, 18.894], [-2.174, 9.211, 18.866], [-3.852, 5.008, 18.975], [2.187, 2.121, 18.836], [-0.884, 3.625, 18.881], [-0.951, 8.411, 21.089], [-2.153, 4.277, 21.064], [-3.756, 9.563, 21.028], [0.556, 3.025, 21.031], [-3.168, 6.861, 21.181], [0.084, 5.85, 21.136], [-6.201, 8.451, 20.961], [2.976, 4.133, 21.02]]}, "structure_relaxed_in_r2scan": {"lattice_angstrom": [[4.659, 2.69, 0.0], [-7.765, 8.069, 0.0], [3.784, -2.989, 38.098]], "species": ["Ta", "Ru", "Ta", "Ru", "Ta", "Ta", "Ru", "Ru", "Ru", "Ru", "Ta", "Ru", "Ta", "Ta", "Ru", "Ta", "Al", "Al", "Al", "Al", "Al", "Al", "Al", "N", "N", "N", "N", "N", "N", "N", "Al", "Al", "Al", "Al", "Al", "Al", "Al", "N", "N", "N", "N", "N", "N", "N", "Al", "Al", "Al", "Al", "Al", "Al", "Al", "N", "N", "N", "N", "N", "N", "N", "Al", "Al", "Al", "Al", "Al", "Al", "Al", "N", "N", "N", "N", "N", "N", "N", "Al", "Al", "Al", "Al", "Al", "Al", "Al", "N", "N", "N", "N", "N", "N", "N", "Al", "Al", "Al", "Al", "Al", "Al", "Al", "N", "N", "N", "N", "N", "N", "N", "Al", "Al", "Al", "Al", "Al", "Al", "Al", "N", "N", "N", "N", "N", "N", "N", "Al", "Al", "Al", "Al", "Al", "Al", "Al", "N", "N", "N", "N", "N", "N", "N", "Al", "Al", "Al", "Al", "Al", "Al", "Al", "N", "N", "N", "N", "N", "N", "N", "Ta", "Ta", "Ta", "Ta", "Ru", "Ru", "Ru", "Ru", "Ru", "Ru", "Ta", "Ta", "Ta", "Ru", "Ru", "Ta", "Ru", "Ru", "Ru", "Ru", "Ta", "Ta", "Ta", "Ta", "Ru", "Ru", "Ru", "Ru", "Ta", "Ta", "Ta", "Ta", "Ru", "Ru", "Ru", "Ru", "Ta", "Ta", "Ta", "Ta"], "cartesian_positions_angstrom": [[-1.555, 5.167, -15.026], [0.736, 6.568, -14.997], [-4.527, 6.614, -14.923], [-2.161, 7.943, -14.928], [-7.6, 8.072, -14.869], [1.444, 3.667, -14.879], [-1.075, 2.57, -14.884], [-5.105, 9.18, -14.828], [-3.004, 5.894, -12.944], [-0.201, 4.557, -12.875], [-0.741, 7.173, -12.786], [-5.73, 7.147, -12.732], [-2.518, 3.227, -12.71], [-3.544, 8.89, -12.693], [2.784, 3.354, -12.654], [0.66, 1.551, -12.787], [-3.101, 5.423, -10.387], [0.025, 5.331, -10.345], [-4.805, 7.99, -10.307], [4.578, 2.702, -10.304], [-1.57, 8.143, -10.267], [1.617, 2.734, -10.269], [-1.427, 2.612, -10.212], [-3.038, 3.578, -9.782], [-3.204, 8.949, -9.759], [-1.516, 6.306, -9.728], [1.48, 0.905, -9.665], [0.056, 3.583, -9.611], [-4.654, 6.254, -9.607], [3.119, 3.572, -9.525], [-3.082, 3.59, -7.823], [-1.539, 6.283, -7.81], [-3.143, 8.961, -7.793], [1.522, 0.899, -7.758], [-4.657, 6.268, -7.746], [0.019, 3.591, -7.735], [3.103, 3.577, -7.678], [-1.579, 8.071, -7.196], [0.019, 5.402, -7.194], [-3.085, 5.373, -7.196], [-4.678, 8.071, -7.177], [-1.551, 2.703, -7.158], [-3.106, 10.732, -7.148], [1.546, 2.676, -7.125], [-4.664, 8.069, -5.275], [-3.098, 5.375, -5.288], [-1.563, 8.066, -5.287], [-1.556, 2.7, -5.265], [0.005, 5.392, -5.286], [0.003, -0.013, -5.258], [1.548, 2.684, -5.246], [1.551, 0.89, -4.668], [-4.66, 6.27, -4.695], [-3.11, 8.956, -4.674], [-3.107, 3.591, -4.676], [-1.552, 6.276, -4.686], [3.108, 3.589, -4.678], [-0.002, 3.597, -4.677], [1.553, 0.897, -2.781], [-4.659, 6.276, -2.781], [-3.106, 8.966, -2.781], [-3.106, 3.586, -2.781], [-1.553, 6.276, -2.781], [3.106, 3.586, -2.781], [0.0, 3.586, -2.781], [-4.659, 8.069, -2.193], [-3.106, 5.38, -2.193], [-1.553, 8.069, -2.193], [-1.553, 2.69, -2.193], [0.0, 5.38, -2.193], [0.0, 0.0, -2.193], [1.553, 2.69, -2.193], [-4.659, 8.069, -0.294], [-3.106, 5.38, -0.294], [-1.553, 8.069, -0.294], [-1.553, 2.69, -0.294], [0.0, 5.38, -0.294], [0.0, 0.0, -0.294], [1.553, 2.69, -0.294], [1.553, 0.897, 0.294], [-4.659, 6.276, 0.294], [-3.106, 8.966, 0.294], [-3.106, 3.586, 0.294], [-1.553, 6.276, 0.294], [3.106, 3.586, 0.294], [0.0, 3.586, 0.294], [1.553, 0.897, 2.193], [-4.659, 6.276, 2.193], [-3.106, 8.966, 2.193], [-3.106, 3.586, 2.193], [-1.553, 6.276, 2.193], [3.106, 3.586, 2.193], [0.0, 3.586, 2.193], [-4.659, 8.069, 2.781], [-3.106, 5.38, 2.781], [-1.553, 8.069, 2.781], [-1.553, 2.69, 2.781], [0.0, 5.38, 2.781], [0.0, 0.0, 2.781], [1.553, 2.69, 2.781], [-4.658, 8.072, 4.688], [-3.103, 5.385, 4.668], [-1.553, 8.075, 4.674], [-1.548, 2.679, 4.671], [-0.001, 5.38, 4.68], [-0.0, 0.0, 4.687], [1.56, 2.682, 4.684], [1.551, 0.89, 5.291], [-4.656, 6.274, 5.269], [-3.101, 8.967, 5.285], [-3.095, 3.592, 5.242], [-1.557, 6.286, 5.268], [3.108, 3.583, 5.295], [0.002, 3.576, 5.252], [-3.082, 3.598, 7.12], [0.003, 3.558, 7.138], [-1.561, 6.299, 7.166], [-4.649, 6.273, 7.162], [-3.092, 8.972, 7.19], [1.542, 0.885, 7.203], [3.103, 3.579, 7.214], [0.015, 5.376, 7.641], [-4.645, 8.059, 7.755], [1.54, 2.68, 7.778], [-1.56, 2.708, 7.768], [-3.101, 5.374, 7.763], [-3.114, 10.742, 7.826], [-1.53, 8.087, 7.801], [0.027, 5.361, 9.466], [-4.638, 8.062, 9.632], [1.499, 2.7, 9.696], [-3.076, 5.326, 9.672], [-1.582, 2.761, 9.69], [-3.138, 10.711, 9.77], [-1.45, 8.088, 9.727], [-6.186, 8.932, 10.203], [3.056, 3.639, 10.194], [-1.489, 6.248, 10.166], [-0.02, 3.658, 10.232], [-3.196, 3.565, 10.3], [-3.094, 8.868, 10.326], [-4.546, 6.324, 10.351], [-3.042, 7.087, 12.002], [-0.219, 5.719, 12.08], [-6.243, 8.766, 12.25], [2.985, 3.84, 12.23], [0.329, 2.993, 12.409], [-3.517, 9.678, 12.457], [-2.46, 4.389, 12.484], [-5.354, 5.629, 12.49], [-1.527, 6.36, 14.48], [-4.289, 7.664, 14.43], [-3.874, 5.036, 14.414], [-0.997, 3.609, 14.439], [-2.084, 9.269, 14.485], [1.315, 4.975, 14.472], [-0.255, 1.035, 14.543], [2.194, 2.155, 14.554], [-3.7, 9.631, 16.659], [-0.664, 8.367, 16.677], [0.396, 3.049, 16.668], [-2.438, 4.343, 16.675], [-6.149, 8.507, 16.677], [-3.027, 7.068, 16.648], [2.856, 4.096, 16.629], [-0.068, 5.695, 16.635], [-4.431, 7.616, 18.829], [-1.523, 6.334, 18.839], [-0.297, 1.045, 18.811], [1.405, 4.998, 18.822], [-2.253, 9.189, 18.82], [-3.89, 5.029, 18.966], [2.192, 2.137, 18.756], [-0.9, 3.638, 18.826], [-0.978, 8.392, 21.018], [-2.188, 4.232, 21.006], [-3.844, 9.58, 20.985], [0.575, 3.025, 20.964], [-3.189, 6.847, 21.108], [0.031, 5.834, 21.074], [-6.26, 8.394, 20.883], [2.968, 4.156, 20.932]]}}, {"contact_face": "(110)", "contact_strains_percent": [5.1, -4.6], "area_angstrom2": 58.5, "formula": "Al63N63Ru28Ta28", "electron_barrier_eV": 2.48, "hole_barrier_eV": 3.13, "interface_energy_J_per_m2": 2.15, "rough_electron_barrier_at_the_opposite_face_eV": 2.52, "k_mesh": [4, 4, 1], "largest_force_eV_per_angstrom": 0.112, "relaxation_settled": true, "thickest_mixed_layer_angstrom": 2.3, "contact_atoms": 56, "contact_atoms_over_3.6_angstrom_from_the_semiconductors": 36, "structure_from_the_learned_potential": {"lattice_angstrom": [[6.212, 5.38, 0.0], [-7.765, 2.69, 0.0], [0.221, -2.903, 38.165]], "species": ["Ta", "Ru", "Ru", "Ta", "Ru", "Ru", "Ta", "Ta", "Ta", "Ru", "Al", "Ru", "Ru", "Ru", "Ta", "Ta", "Ta", "Al", "Al", "Al", "Al", "Al", "Al", "N", "N", "N", "N", "N", "N", "N", "Al", "Al", "Al", "Al", "Al", "Al", "Al", "N", "N", "N", "N", "N", "N", "N", "Al", "Al", "Al", "Al", "Al", "Al", "Al", "N", "N", "N", "N", "N", "N", "N", "Al", "Al", "Al", "Al", "Al", "Al", "Al", "N", "N", "N", "N", "N", "N", "N", "Al", "Al", "Al", "Al", "Al", "Al", "Al", "N", "N", "N", "N", "N", "N", "N", "Al", "Al", "Al", "Al", "Al", "Al", "Al", "N", "N", "N", "N", "N", "N", "N", "Al", "Al", "Al", "Al", "Al", "Al", "Al", "N", "N", "N", "N", "N", "N", "N", "Al", "Al", "Al", "Al", "Al", "Al", "Al", "N", "N", "N", "N", "N", "N", "N", "Al", "Al", "Al", "Al", "Al", "Al", "Al", "N", "N", "N", "N", "N", "N", "N", "Ta", "Ta", "Ta", "Ta", "Ru", "Ru", "Ru", "Ru", "Ta", "Ta", "Ru", "Ta", "Ta", "Ru", "Ru", "Ru", "Ta", "Ta", "Ta", "Ta", "Ru", "Ru", "Ru", "Ru", "Ta", "Ta", "Ta", "Ta", "Ru", "Ru", "Ru", "Ru", "Ta", "Ta", "Ta", "Ta", "Ru", "Ru", "Ru", "Ru"], "cartesian_positions_angstrom": [[0.52, 5.102, -14.886], [-5.205, 2.51, -14.886], [3.234, 5.343, -14.919], [5.929, 5.214, -14.891], [0.53, 2.268, -14.899], [-2.076, 5.262, -14.918], [-4.579, 5.162, -14.813], [-2.284, 2.577, -14.812], [1.94, 6.488, -12.786], [1.991, 3.702, -12.762], [4.458, 4.008, -12.796], [-0.756, 6.715, -12.749], [-1.362, 1.289, -12.727], [-3.522, 3.805, -12.726], [-6.27, 3.808, -12.65], [-0.56, 3.909, -12.695], [3.141, 5.296, -10.398], [-1.538, 7.991, -10.409], [-4.608, 2.791, -10.396], [-0.066, 5.472, -10.37], [1.522, 2.78, -10.351], [-1.576, 2.66, -10.357], [-3.033, 5.27, -10.313], [-6.225, 3.622, -9.801], [-0.044, 3.64, -9.723], [1.561, 6.306, -9.738], [-1.502, 0.871, -9.65], [-1.584, 6.277, -9.606], [3.155, 3.493, -9.597], [-3.078, 3.535, -9.604], [-6.222, 3.596, -7.814], [-0.019, 3.601, -7.786], [1.547, 6.287, -7.737], [-1.559, 6.277, -7.724], [-1.533, 0.895, -7.712], [-3.099, 3.579, -7.717], [3.118, 3.562, -7.686], [1.534, 2.688, -7.209], [-4.68, 2.695, -7.201], [3.104, 5.382, -7.194], [0.009, 5.382, -7.187], [-7.747, 2.695, -7.179], [-1.543, 2.685, -7.17], [-3.097, 5.368, -7.136], [-4.667, 2.695, -5.27], [-3.101, 5.375, -5.24], [-1.548, 2.69, -5.258], [0.003, 5.377, -5.266], [0.011, 0.001, -5.264], [1.543, 2.686, -5.277], [3.104, 5.382, -5.258], [-6.211, 3.591, -4.687], [3.098, 3.586, -4.699], [-3.108, 3.578, -4.689], [-1.547, 6.278, -4.688], [-1.55, 0.892, -4.694], [0.001, 3.588, -4.689], [1.552, 6.28, -4.696], [-6.212, 3.586, -2.781], [3.106, 3.586, -2.781], [-3.106, 3.586, -2.781], [-1.553, 6.276, -2.781], [-1.553, 0.897, -2.781], [0.0, 3.586, -2.781], [1.553, 6.276, -2.781], [-4.659, 2.69, -2.193], [-3.106, 5.38, -2.193], [-1.553, 2.69, -2.193], [0.0, 5.38, -2.193], [0.0, 0.0, -2.193], [1.553, 2.69, -2.193], [3.106, 5.38, -2.193], [-4.659, 2.69, -0.294], [-3.106, 5.38, -0.294], [-1.553, 2.69, -0.294], [0.0, 5.38, -0.294], [0.0, 0.0, -0.294], [1.553, 2.69, -0.294], [3.106, 5.38, -0.294], [-6.212, 3.586, 0.294], [3.106, 3.586, 0.294], [-3.106, 3.586, 0.294], [-1.553, 6.276, 0.294], [-1.553, 0.897, 0.294], [0.0, 3.586, 0.294], [1.553, 6.276, 0.294], [-6.212, 3.586, 2.193], [3.106, 3.586, 2.193], [-3.106, 3.586, 2.193], [-1.553, 6.276, 2.193], [-1.553, 0.897, 2.193], [0.0, 3.586, 2.193], [1.553, 6.276, 2.193], [-4.659, 2.69, 2.781], [-3.106, 5.38, 2.781], [-1.553, 2.69, 2.781], [0.0, 5.38, 2.781], [0.0, 0.0, 2.781], [1.553, 2.69, 2.781], [3.106, 5.38, 2.781], [-4.654, 2.691, 4.668], [-3.11, 5.382, 4.673], [-1.552, 2.692, 4.674], [0.001, 5.376, 4.668], [-0.001, -0.001, 4.67], [1.559, 2.693, 4.673], [3.106, 5.375, 4.672], [-6.21, 3.587, 5.269], [3.106, 3.587, 5.312], [-3.106, 3.593, 5.287], [-1.554, 6.27, 5.276], [-1.558, 0.895, 5.278], [0.005, 3.584, 5.285], [1.553, 6.275, 5.274], [-6.209, 3.587, 7.143], [1.554, 6.277, 7.149], [-1.554, 6.263, 7.152], [-1.567, 0.902, 7.158], [0.011, 3.571, 7.17], [-3.101, 3.606, 7.174], [3.102, 3.589, 7.216], [-1.553, 8.06, 7.737], [-4.659, 2.687, 7.762], [-1.556, 2.692, 7.768], [0.009, 5.379, 7.782], [3.092, 5.403, 7.814], [1.551, 2.66, 7.817], [-3.094, 5.397, 7.834], [-1.56, 8.045, 9.578], [-4.637, 2.7, 9.616], [-1.532, 2.715, 9.647], [0.018, 5.29, 9.642], [3.087, 5.434, 9.704], [1.514, 2.624, 9.725], [-3.097, 5.421, 9.745], [-1.498, 0.898, 10.212], [-3.118, 3.587, 10.208], [3.047, 3.634, 10.215], [-0.0, 3.566, 10.238], [-6.22, 3.454, 10.288], [-1.48, 6.3, 10.329], [1.511, 6.317, 10.372], [0.017, 7.011, 11.88], [-1.088, 1.099, 12.231], [2.83, 3.674, 12.248], [-3.106, 3.65, 12.259], [-0.383, 3.526, 12.429], [-2.365, 6.105, 12.471], [-5.966, 4.017, 12.494], [2.555, 6.318, 12.534], [-1.211, 5.077, 14.465], [-4.763, 2.223, 14.443], [-1.08, 7.741, 14.496], [0.683, 2.341, 14.516], [4.162, 5.012, 14.553], [-2.122, 2.51, 14.575], [-4.15, 4.971, 14.57], [1.479, 4.76, 14.632], [-0.729, 1.029, 16.714], [2.476, 3.571, 16.72], [-3.184, 3.613, 16.698], [0.292, 6.359, 16.717], [-5.835, 3.698, 16.712], [-2.479, 6.246, 16.729], [-0.454, 3.777, 16.752], [2.907, 6.226, 16.752], [4.159, 5.042, 18.92], [0.677, 2.251, 18.886], [-4.608, 2.19, 18.887], [-1.398, 5.088, 18.892], [-1.004, 7.664, 18.914], [-4.216, 5.016, 18.907], [-2.02, 2.484, 18.912], [1.448, 4.771, 18.908], [2.312, 3.534, 21.123], [-0.572, 1.042, 21.12], [0.284, 6.349, 21.076], [-3.169, 3.612, 21.043], [-2.6, 6.343, 21.084], [-5.725, 3.6, 21.086], [2.989, 6.122, 21.099], [-0.489, 3.855, 21.075]]}, "structure_relaxed_in_r2scan": {"lattice_angstrom": [[6.212, 5.38, 0.0], [-7.765, 2.69, 0.0], [0.011, -2.863, 37.987]], "species": ["Ta", "Ru", "Ru", "Ta", "Ru", "Ru", "Ta", "Ta", "Ta", "Ru", "Al", "Ru", "Ru", "Ru", "Ta", "Ta", "Ta", "Al", "Al", "Al", "Al", "Al", "Al", "N", "N", "N", "N", "N", "N", "N", "Al", "Al", "Al", "Al", "Al", "Al", "Al", "N", "N", "N", "N", "N", "N", "N", "Al", "Al", "Al", "Al", "Al", "Al", "Al", "N", "N", "N", "N", "N", "N", "N", "Al", "Al", "Al", "Al", "Al", "Al", "Al", "N", "N", "N", "N", "N", "N", "N", "Al", "Al", "Al", "Al", "Al", "Al", "Al", "N", "N", "N", "N", "N", "N", "N", "Al", "Al", "Al", "Al", "Al", "Al", "Al", "N", "N", "N", "N", "N", "N", "N", "Al", "Al", "Al", "Al", "Al", "Al", "Al", "N", "N", "N", "N", "N", "N", "N", "Al", "Al", "Al", "Al", "Al", "Al", "Al", "N", "N", "N", "N", "N", "N", "N", "Al", "Al", "Al", "Al", "Al", "Al", "Al", "N", "N", "N", "N", "N", "N", "N", "Ta", "Ta", "Ta", "Ta", "Ru", "Ru", "Ru", "Ru", "Ta", "Ta", "Ru", "Ta", "Ta", "Ru", "Ru", "Ru", "Ta", "Ta", "Ta", "Ta", "Ru", "Ru", "Ru", "Ru", "Ta", "Ta", "Ta", "Ta", "Ru", "Ru", "Ru", "Ru", "Ta", "Ta", "Ta", "Ta", "Ru", "Ru", "Ru", "Ru"], "cartesian_positions_angstrom": [[0.731, 5.12, -14.929], [-5.282, 2.615, -14.847], [3.493, 5.081, -14.884], [6.047, 5.158, -14.887], [0.526, 2.273, -14.864], [-2.048, 5.239, -14.85], [-4.604, 5.148, -14.84], [-2.356, 2.508, -14.815], [1.977, 6.56, -12.895], [2.043, 3.662, -12.735], [4.537, 3.931, -12.783], [-0.658, 6.632, -12.748], [-1.327, 1.219, -12.686], [-3.578, 3.857, -12.695], [-6.266, 3.775, -12.617], [-0.509, 3.766, -12.874], [3.154, 5.295, -10.457], [-1.55, 7.994, -10.418], [-4.616, 2.765, -10.384], [-0.057, 5.443, -10.412], [1.521, 2.78, -10.341], [-1.545, 2.645, -10.352], [-3.063, 5.285, -10.327], [-6.223, 3.617, -9.782], [-0.034, 3.638, -9.696], [1.578, 6.282, -9.727], [-1.513, 0.866, -9.614], [-1.582, 6.266, -9.623], [3.144, 3.52, -9.58], [-3.068, 3.535, -9.62], [-6.222, 3.594, -7.832], [-0.016, 3.603, -7.795], [1.556, 6.279, -7.767], [-1.556, 6.276, -7.759], [-1.542, 0.891, -7.72], [-3.096, 3.58, -7.748], [3.116, 3.574, -7.697], [1.537, 2.686, -7.194], [-4.674, 2.694, -7.2], [3.102, 5.383, -7.16], [0.011, 5.386, -7.178], [-7.749, 2.693, -7.172], [-1.545, 2.687, -7.16], [-3.098, 5.37, -7.14], [-4.667, 2.692, -5.284], [-3.101, 5.375, -5.255], [-1.549, 2.691, -5.265], [0.003, 5.38, -5.276], [0.01, 0.001, -5.273], [1.543, 2.685, -5.283], [3.103, 5.384, -5.258], [-6.21, 3.59, -4.68], [3.101, 3.584, -4.686], [-3.11, 3.578, -4.682], [-1.549, 6.277, -4.679], [-1.548, 0.895, -4.682], [0.002, 3.59, -4.68], [1.552, 6.281, -4.682], [-6.212, 3.586, -2.781], [3.106, 3.586, -2.781], [-3.106, 3.586, -2.781], [-1.553, 6.276, -2.781], [-1.553, 0.897, -2.781], [0.0, 3.586, -2.781], [1.553, 6.276, -2.781], [-4.659, 2.69, -2.193], [-3.106, 5.38, -2.193], [-1.553, 2.69, -2.193], [0.0, 5.38, -2.193], [0.0, 0.0, -2.193], [1.553, 2.69, -2.193], [3.106, 5.38, -2.193], [-4.659, 2.69, -0.294], [-3.106, 5.38, -0.294], [-1.553, 2.69, -0.294], [0.0, 5.38, -0.294], [0.0, 0.0, -0.294], [1.553, 2.69, -0.294], [3.106, 5.38, -0.294], [-6.212, 3.586, 0.294], [3.106, 3.586, 0.294], [-3.106, 3.586, 0.294], [-1.553, 6.276, 0.294], [-1.553, 0.897, 0.294], [0.0, 3.586, 0.294], [1.553, 6.276, 0.294], [-6.212, 3.586, 2.193], [3.106, 3.586, 2.193], [-3.106, 3.586, 2.193], [-1.553, 6.276, 2.193], [-1.553, 0.897, 2.193], [0.0, 3.586, 2.193], [1.553, 6.276, 2.193], [-4.659, 2.69, 2.781], [-3.106, 5.38, 2.781], [-1.553, 2.69, 2.781], [0.0, 5.38, 2.781], [0.0, 0.0, 2.781], [1.553, 2.69, 2.781], [3.106, 5.38, 2.781], [-4.655, 2.691, 4.679], [-3.109, 5.38, 4.678], [-1.557, 2.69, 4.684], [-0.001, 5.379, 4.674], [-0.002, -0.0, 4.68], [1.556, 2.69, 4.687], [3.108, 5.377, 4.678], [-6.21, 3.581, 5.263], [3.113, 3.59, 5.285], [-3.108, 3.594, 5.28], [-1.555, 6.271, 5.265], [-1.555, 0.894, 5.274], [-0.002, 3.589, 5.263], [1.554, 6.274, 5.263], [-6.204, 3.574, 7.159], [1.557, 6.283, 7.156], [-1.561, 6.268, 7.157], [-1.556, 0.894, 7.176], [-0.005, 3.583, 7.156], [-3.109, 3.595, 7.188], [3.115, 3.596, 7.194], [-1.549, 8.051, 7.74], [-4.653, 2.679, 7.763], [-1.558, 2.687, 7.745], [0.001, 5.389, 7.747], [3.093, 5.398, 7.79], [1.552, 2.685, 7.708], [-3.096, 5.391, 7.816], [-1.487, 8.033, 9.626], [-4.673, 2.684, 9.677], [-1.535, 2.699, 9.646], [0.007, 5.323, 9.627], [3.076, 5.422, 9.699], [1.499, 2.653, 9.592], [-3.094, 5.406, 9.751], [-1.491, 0.871, 10.181], [-3.108, 3.572, 10.21], [3.029, 3.607, 10.179], [-0.005, 3.573, 10.142], [-6.198, 3.589, 10.143], [-1.482, 6.28, 10.37], [1.499, 6.284, 10.355], [-0.03, 6.434, 12.237], [-1.102, 1.046, 12.183], [2.639, 3.569, 12.174], [-3.126, 3.603, 12.265], [-0.318, 3.528, 12.339], [-2.558, 6.092, 12.5], [-5.955, 3.69, 12.34], [2.542, 6.432, 12.472], [-1.456, 4.958, 14.617], [-4.742, 2.291, 14.668], [-1.272, 7.794, 14.46], [0.76, 2.309, 14.379], [3.884, 4.956, 14.45], [-1.948, 2.261, 14.497], [-4.334, 5.01, 14.501], [1.212, 4.889, 14.456], [-0.792, 0.958, 16.671], [2.296, 3.624, 16.678], [-3.133, 3.65, 16.678], [-0.027, 6.332, 16.676], [-5.976, 3.787, 16.663], [-2.864, 6.476, 16.65], [-0.287, 3.484, 16.661], [2.814, 6.166, 16.646], [3.857, 4.976, 18.972], [0.747, 2.286, 19.011], [-4.701, 2.253, 18.592], [-1.574, 4.999, 18.594], [-1.289, 7.782, 18.808], [-4.388, 5.084, 18.812], [-1.89, 2.186, 18.807], [1.234, 4.855, 18.819], [2.277, 3.658, 21.162], [-0.787, 0.935, 21.15], [-0.035, 6.325, 20.784], [-3.15, 3.628, 20.736], [-2.691, 6.26, 20.956], [-5.75, 3.513, 20.949], [2.61, 6.394, 20.978], [-0.542, 3.762, 20.962]]}}, {"contact_face": "(100)", "contact_strains_percent": [5.9, 1.9], "area_angstrom2": 66.8, "formula": "Al72N72Ru30Ta30", "electron_barrier_eV": 2.25, "hole_barrier_eV": 3.36, "interface_energy_J_per_m2": 2.06, "rough_electron_barrier_at_the_opposite_face_eV": 2.81, "k_mesh": [4, 4, 1], "largest_force_eV_per_angstrom": 0.087, "relaxation_settled": true, "thickest_mixed_layer_angstrom": 0.0, "contact_atoms": 60, "contact_atoms_over_3.6_angstrom_from_the_semiconductors": 42, "structure_from_the_learned_potential": {"lattice_angstrom": [[6.212, 0.0, 0.0], [0.0, 10.759, 0.0], [1.523, -0.711, 37.67]], "species": ["Ru", "Ru", "Ru", "Ru", "Ru", "Ru", "Ta", "Ta", "Ta", "Ta", "Ta", "Ta", "Ru", "Ru", "Ru", "Ru", "Ru", "Ru", "Al", "Al", "Al", "Al", "Al", "Al", "Al", "Al", "N", "N", "N", "N", "N", "N", "N", "N", "Al", "Al", "Al", "Al", "Al", "Al", "Al", "Al", "N", "N", "N", "N", "N", "N", "N", "N", "Al", "Al", "Al", "Al", "Al", "Al", "Al", "Al", "N", "N", "N", "N", "N", "N", "N", "N", "Al", "Al", "Al", "Al", "Al", "Al", "Al", "Al", "N", "N", "N", "N", "N", "N", "N", "N", "Al", "Al", "Al", "Al", "Al", "Al", "Al", "Al", "N", "N", "N", "N", "N", "N", "N", "N", "Al", "Al", "Al", "Al", "Al", "Al", "Al", "Al", "N", "N", "N", "N", "N", "N", "N", "N", "Al", "Al", "Al", "Al", "Al", "Al", "Al", "Al", "N", "N", "N", "N", "N", "N", "N", "N", "Al", "Al", "Al", "Al", "Al", "Al", "Al", "Al", "N", "N", "N", "N", "N", "N", "N", "N", "Al", "Al", "Al", "Al", "Al", "Al", "Al", "Al", "N", "N", "N", "N", "N", "N", "N", "N", "Ta", "Ta", "Ta", "Ta", "Ta", "Ta", "Ru", "Ru", "Ru", "Ru", "Ru", "Ru", "Ta", "Ta", "Ta", "Ta", "Ta", "Ta", "Ru", "Ru", "Ru", "Ru", "Ru", "Ru", "Ta", "Ta", "Ta", "Ta", "Ta", "Ta", "Ru", "Ru", "Ru", "Ru", "Ru", "Ru", "Ta", "Ta", "Ta", "Ta", "Ta", "Ta"], "cartesian_positions_angstrom": [[3.121, 0.619, -15.306], [6.227, 0.619, -15.306], [6.229, 8.11, -14.992], [3.124, 8.11, -14.992], [3.126, 4.882, -14.919], [6.232, 4.882, -14.919], [1.578, 2.712, -13.781], [4.684, 2.711, -13.779], [1.573, 10.0, -13.575], [4.679, 10.001, -13.574], [1.57, 6.305, -13.05], [4.676, 6.305, -13.051], [0.032, 1.044, -12.507], [3.138, 1.044, -12.507], [6.223, 8.51, -12.099], [3.117, 8.51, -12.099], [0.02, 4.031, -12.156], [3.125, 4.031, -12.156], [1.558, 2.64, -10.458], [4.664, 2.64, -10.458], [6.214, 5.485, -10.214], [3.108, 5.485, -10.214], [3.102, -0.004, -10.221], [6.208, -0.004, -10.221], [1.558, 7.996, -10.174], [4.664, 7.996, -10.174], [3.109, 3.596, -9.798], [6.215, 3.596, -9.798], [3.109, 8.952, -9.68], [6.215, 8.952, -9.68], [1.55, 0.895, -9.658], [4.656, 0.895, -9.658], [1.554, 6.269, -9.544], [4.66, 6.269, -9.544], [3.107, 3.588, -7.824], [6.213, 3.588, -7.824], [1.552, 0.913, -7.748], [4.658, 0.912, -7.748], [3.107, 8.964, -7.709], [0.001, 8.964, -7.709], [1.554, 6.261, -7.664], [4.66, 6.261, -7.664], [4.66, 2.708, -7.22], [1.554, 2.709, -7.22], [0.002, 5.353, -7.157], [3.107, 5.354, -7.157], [-0.0, 10.758, -7.19], [3.105, 10.758, -7.19], [4.66, 8.074, -7.161], [1.554, 8.075, -7.161], [0.001, 5.361, -5.25], [1.554, 8.073, -5.242], [0.0, 0.007, -5.266], [1.554, 2.696, -5.286], [3.107, 5.362, -5.25], [4.66, 8.073, -5.242], [3.107, 10.766, -5.266], [4.66, 2.697, -5.286], [4.659, 6.274, -4.692], [6.212, 8.971, -4.687], [4.659, 0.902, -4.7], [6.213, 3.575, -4.688], [1.553, 6.273, -4.692], [3.106, 8.972, -4.687], [1.553, 0.902, -4.7], [3.106, 3.576, -4.688], [4.659, 6.276, -2.781], [6.212, 8.966, -2.781], [4.659, 0.897, -2.781], [6.212, 3.586, -2.781], [1.553, 6.276, -2.781], [3.106, 8.966, -2.781], [1.553, 0.897, -2.781], [3.106, 3.586, -2.781], [0.0, 5.38, -2.193], [1.553, 8.069, -2.193], [0.0, 0.0, -2.193], [1.553, 2.69, -2.193], [3.106, 5.38, -2.193], [4.659, 8.069, -2.193], [3.106, 10.759, -2.193], [4.659, 2.69, -2.193], [0.0, 5.38, -0.294], [1.553, 8.069, -0.294], [0.0, 0.0, -0.294], [1.553, 2.69, -0.294], [3.106, 5.38, -0.294], [4.659, 8.069, -0.294], [3.106, 10.759, -0.294], [4.659, 2.69, -0.294], [4.659, 6.276, 0.294], [6.212, 8.966, 0.294], [4.659, 0.897, 0.294], [6.212, 3.586, 0.294], [1.553, 6.276, 0.294], [3.106, 8.966, 0.294], [1.553, 0.897, 0.294], [3.106, 3.586, 0.294], [4.659, 6.276, 2.193], [6.212, 8.966, 2.193], [4.659, 0.897, 2.193], [6.212, 3.586, 2.193], [1.553, 6.276, 2.193], [3.106, 8.966, 2.193], [1.553, 0.897, 2.193], [3.106, 3.586, 2.193], [0.0, 5.38, 2.781], [1.553, 8.069, 2.781], [0.0, 0.0, 2.781], [1.553, 2.69, 2.781], [3.106, 5.38, 2.781], [4.659, 8.069, 2.781], [3.106, 10.759, 2.781], [4.659, 2.69, 2.781], [0.001, 5.393, 4.668], [1.554, 8.068, 4.683], [0.001, -0.011, 4.668], [1.554, 2.689, 4.659], [3.107, 5.392, 4.668], [4.66, 8.068, 4.683], [3.107, 10.748, 4.668], [4.66, 2.689, 4.659], [4.659, 6.281, 5.308], [6.212, 8.959, 5.318], [4.658, 0.884, 5.269], [6.212, 3.598, 5.241], [1.553, 6.281, 5.309], [3.106, 8.958, 5.318], [1.553, 0.885, 5.269], [3.106, 3.598, 5.24], [3.105, 3.604, 7.101], [6.211, 3.604, 7.102], [1.553, 0.891, 7.141], [4.658, 0.891, 7.141], [1.551, 6.276, 7.202], [4.659, 6.276, 7.202], [0.0, 8.956, 7.213], [3.106, 8.954, 7.214], [1.553, 2.701, 7.666], [4.658, 2.701, 7.666], [6.212, 0.006, 7.805], [3.106, 0.005, 7.806], [3.105, 5.368, 7.808], [6.211, 5.366, 7.812], [1.552, 8.064, 7.874], [4.66, 8.063, 7.874], [1.553, 2.746, 9.506], [4.66, 2.746, 9.506], [0.0, 0.066, 9.671], [3.106, 0.064, 9.672], [3.105, 5.301, 9.692], [6.211, 5.294, 9.701], [1.552, 8.034, 9.768], [4.664, 8.034, 9.768], [3.107, 3.483, 10.215], [0.001, 3.476, 10.218], [4.658, 1.032, 10.275], [1.554, 1.032, 10.275], [3.107, 9.014, 10.356], [0.001, 9.018, 10.359], [1.541, 6.203, 10.338], [4.666, 6.203, 10.34], [3.107, 2.012, 11.919], [6.213, 2.002, 11.92], [3.114, 9.389, 12.374], [0.008, 9.412, 12.374], [1.7, 5.81, 12.411], [4.487, 5.811, 12.411], [4.665, 3.519, 13.595], [1.555, 3.517, 13.595], [1.56, 0.32, 13.732], [4.662, 0.321, 13.732], [1.563, 7.916, 13.796], [4.675, 7.916, 13.796], [-0.007, 5.616, 14.835], [3.1, 5.591, 14.929], [0.001, 2.114, 15.195], [3.107, 2.112, 15.196], [0.013, 9.378, 15.52], [3.119, 9.374, 15.518], [4.658, 3.878, 16.645], [4.657, 0.61, 16.698], [4.658, 7.14, 16.626], [1.547, 3.878, 16.645], [1.548, 0.61, 16.698], [1.546, 7.14, 16.626], [3.102, 2.146, 18.395], [3.1, 9.18, 18.172], [3.102, 5.598, 18.1], [-0.004, 2.14, 18.399], [-0.006, 9.182, 18.172], [-0.004, 5.594, 18.082], [4.651, 4.087, 19.717], [4.644, 0.255, 19.553], [4.65, 7.135, 19.636], [1.543, 4.087, 19.717], [1.538, 0.255, 19.553], [1.541, 7.135, 19.636], [3.089, 2.07, 21.151], [3.094, 9.07, 20.921], [3.097, 5.69, 21.331], [-0.017, 2.07, 21.153], [-0.012, 9.07, 20.921], [-0.009, 5.689, 21.329]]}, "structure_relaxed_in_r2scan": {"lattice_angstrom": [[6.212, 0.0, 0.0], [0.0, 10.759, 0.0], [1.547, -0.553, 37.605]], "species": ["Ru", "Ru", "Ru", "Ru", "Ru", "Ru", "Ta", "Ta", "Ta", "Ta", "Ta", "Ta", "Ru", "Ru", "Ru", "Ru", "Ru", "Ru", "Al", "Al", "Al", "Al", "Al", "Al", "Al", "Al", "N", "N", "N", "N", "N", "N", "N", "N", "Al", "Al", "Al", "Al", "Al", "Al", "Al", "Al", "N", "N", "N", "N", "N", "N", "N", "N", "Al", "Al", "Al", "Al", "Al", "Al", "Al", "Al", "N", "N", "N", "N", "N", "N", "N", "N", "Al", "Al", "Al", "Al", "Al", "Al", "Al", "Al", "N", "N", "N", "N", "N", "N", "N", "N", "Al", "Al", "Al", "Al", "Al", "Al", "Al", "Al", "N", "N", "N", "N", "N", "N", "N", "N", "Al", "Al", "Al", "Al", "Al", "Al", "Al", "Al", "N", "N", "N", "N", "N", "N", "N", "N", "Al", "Al", "Al", "Al", "Al", "Al", "Al", "Al", "N", "N", "N", "N", "N", "N", "N", "N", "Al", "Al", "Al", "Al", "Al", "Al", "Al", "Al", "N", "N", "N", "N", "N", "N", "N", "N", "Al", "Al", "Al", "Al", "Al", "Al", "Al", "Al", "N", "N", "N", "N", "N", "N", "N", "N", "Ta", "Ta", "Ta", "Ta", "Ta", "Ta", "Ru", "Ru", "Ru", "Ru", "Ru", "Ru", "Ta", "Ta", "Ta", "Ta", "Ta", "Ta", "Ru", "Ru", "Ru", "Ru", "Ru", "Ru", "Ta", "Ta", "Ta", "Ta", "Ta", "Ta", "Ru", "Ru", "Ru", "Ru", "Ru", "Ru", "Ta", "Ta", "Ta", "Ta", "Ta", "Ta"], "cartesian_positions_angstrom": [[3.106, 0.438, -15.262], [6.214, 0.438, -15.262], [6.214, 7.945, -15.016], [3.107, 7.945, -15.016], [3.107, 4.744, -15.02], [6.214, 4.744, -15.02], [1.561, 2.647, -13.861], [4.667, 2.646, -13.854], [1.557, 9.946, -13.44], [4.662, 9.949, -13.434], [1.554, 6.091, -13.182], [4.659, 6.093, -13.183], [0.01, 1.067, -12.559], [3.111, 1.067, -12.558], [6.214, 8.12, -12.271], [3.107, 8.12, -12.271], [0.004, 4.048, -12.213], [3.109, 4.048, -12.214], [1.553, 2.573, -10.501], [4.659, 2.574, -10.501], [6.211, 5.484, -10.243], [3.105, 5.484, -10.243], [3.105, 0.03, -10.257], [6.211, 0.031, -10.257], [1.553, 8.039, -10.203], [4.659, 8.039, -10.203], [3.106, 3.586, -9.823], [6.212, 3.586, -9.823], [3.106, 8.973, -9.673], [6.212, 8.973, -9.673], [1.552, 0.873, -9.599], [4.658, 0.874, -9.6], [1.553, 6.292, -9.567], [4.658, 6.292, -9.567], [3.106, 3.578, -7.874], [6.212, 3.577, -7.874], [1.552, 0.901, -7.743], [4.659, 0.9, -7.743], [3.106, 8.974, -7.74], [-0.0, 8.973, -7.74], [1.553, 6.267, -7.703], [4.659, 6.266, -7.703], [4.659, 2.708, -7.212], [1.554, 2.709, -7.211], [0.0, 5.352, -7.169], [3.106, 5.353, -7.169], [0.0, 10.754, -7.146], [3.105, 10.755, -7.146], [4.659, 8.075, -7.153], [1.553, 8.076, -7.153], [0.0, 5.36, -5.274], [1.553, 8.072, -5.256], [-0.0, 0.005, -5.26], [1.553, 2.702, -5.3], [3.106, 5.361, -5.274], [4.659, 8.072, -5.256], [3.106, 10.765, -5.26], [4.659, 2.702, -5.3], [4.66, 6.272, -4.684], [6.212, 8.968, -4.67], [4.659, 0.908, -4.681], [6.212, 3.58, -4.678], [1.553, 6.272, -4.684], [3.106, 8.969, -4.67], [1.553, 0.908, -4.681], [3.106, 3.581, -4.678], [4.659, 6.276, -2.781], [6.212, 8.966, -2.781], [4.659, 0.897, -2.781], [6.212, 3.586, -2.781], [1.553, 6.276, -2.781], [3.106, 8.966, -2.781], [1.553, 0.897, -2.781], [3.106, 3.586, -2.781], [0.0, 5.38, -2.193], [1.553, 8.069, -2.193], [0.0, 0.0, -2.193], [1.553, 2.69, -2.193], [3.106, 5.38, -2.193], [4.659, 8.069, -2.193], [3.106, 10.759, -2.193], [4.659, 2.69, -2.193], [0.0, 5.38, -0.294], [1.553, 8.069, -0.294], [0.0, 0.0, -0.294], [1.553, 2.69, -0.294], [3.106, 5.38, -0.294], [4.659, 8.069, -0.294], [3.106, 10.759, -0.294], [4.659, 2.69, -0.294], [4.659, 6.276, 0.294], [6.212, 8.966, 0.294], [4.659, 0.897, 0.294], [6.212, 3.586, 0.294], [1.553, 6.276, 0.294], [3.106, 8.966, 0.294], [1.553, 0.897, 0.294], [3.106, 3.586, 0.294], [4.659, 6.276, 2.193], [6.212, 8.966, 2.193], [4.659, 0.897, 2.193], [6.212, 3.586, 2.193], [1.553, 6.276, 2.193], [3.106, 8.966, 2.193], [1.553, 0.897, 2.193], [3.106, 3.586, 2.193], [0.0, 5.38, 2.781], [1.553, 8.069, 2.781], [0.0, 0.0, 2.781], [1.553, 2.69, 2.781], [3.106, 5.38, 2.781], [4.659, 8.069, 2.781], [3.106, 10.759, 2.781], [4.659, 2.69, 2.781], [-0.0, 5.392, 4.677], [1.553, 8.071, 4.691], [-0.001, -0.01, 4.68], [1.554, 2.688, 4.669], [3.106, 5.393, 4.677], [4.658, 8.073, 4.691], [3.106, 10.75, 4.68], [4.658, 2.689, 4.669], [4.659, 6.287, 5.289], [6.213, 8.961, 5.308], [4.659, 0.888, 5.263], [6.212, 3.596, 5.228], [1.553, 6.285, 5.29], [3.105, 8.963, 5.307], [1.552, 0.886, 5.263], [3.106, 3.598, 5.229], [3.106, 3.599, 7.107], [6.212, 3.594, 7.106], [1.551, 0.895, 7.157], [4.66, 0.895, 7.156], [1.551, 6.28, 7.2], [4.66, 6.281, 7.198], [-0.0, 8.957, 7.223], [3.106, 8.963, 7.222], [1.555, 2.703, 7.661], [4.658, 2.703, 7.661], [6.211, 0.006, 7.784], [3.106, 0.012, 7.783], [3.106, 5.367, 7.756], [6.211, 5.361, 7.755], [1.556, 8.066, 7.845], [4.656, 8.067, 7.845], [1.551, 2.745, 9.53], [4.662, 2.744, 9.53], [-0.001, 0.06, 9.678], [3.105, 0.061, 9.676], [3.105, 5.306, 9.657], [6.212, 5.297, 9.654], [1.551, 8.036, 9.777], [4.662, 8.036, 9.778], [3.107, 3.497, 10.201], [0.0, 3.498, 10.2], [4.657, 1.026, 10.241], [1.553, 1.026, 10.24], [3.107, 9.019, 10.326], [0.001, 9.022, 10.329], [1.544, 6.198, 10.246], [4.667, 6.197, 10.246], [3.109, 2.006, 11.993], [6.215, 1.974, 11.997], [3.108, 9.27, 12.382], [0.001, 9.285, 12.385], [1.711, 5.686, 12.304], [4.506, 5.682, 12.302], [4.669, 3.404, 13.596], [1.546, 3.402, 13.596], [1.562, 0.319, 13.677], [4.66, 0.32, 13.677], [1.546, 7.701, 13.679], [4.662, 7.7, 13.679], [0.003, 5.474, 14.818], [3.109, 5.454, 14.851], [0.002, 2.002, 15.25], [3.108, 2.001, 15.248], [0.003, 9.332, 15.383], [3.109, 9.332, 15.363], [4.667, 3.818, 16.599], [4.662, 0.501, 16.678], [4.665, 7.096, 16.482], [1.546, 3.818, 16.599], [1.549, 0.501, 16.678], [1.553, 7.096, 16.482], [3.106, 2.079, 18.412], [3.101, 9.097, 17.976], [3.104, 5.596, 18.009], [0.0, 2.067, 18.422], [-0.005, 9.102, 17.996], [-0.002, 5.596, 18.013], [4.655, 4.122, 19.601], [4.651, -0.047, 19.509], [4.656, 7.328, 19.516], [1.549, 4.122, 19.6], [1.553, -0.047, 19.509], [1.548, 7.328, 19.516], [3.102, 2.067, 21.034], [3.102, 9.046, 21.042], [3.102, 5.734, 21.19], [-0.003, 2.069, 21.044], [-0.004, 9.045, 21.054], [-0.004, 5.734, 21.193]]}}], "notes_on_the_results": {"notes": ["in 1 of its 4 cells the two crystals have mixed, so the interface isn't abrupt: the barrier there is that of the mixed layer found, and not of the contact's own crystal and face, and the interface energy includes the heat of that reaction, as far as this thin cell and short search let it go", "the learned potential has this contact's own cell up to 4% from r²SCAN's, so its choice of cells, and the strain energy that the interface energy rests on, are less sure"]}, "run_times": ["structure search with the learned potential PET-MAD, 4 runs (182 to 232 atoms): 608 to 1,004 s each on 16 vCPUs (AMD EPYC, Intel Xeon).", "r²SCAN relaxation in our DFT code, 4 runs (182 to 232 atoms): 772 to 1,689 s each on 16 vCPUs (Intel Xeon).", "r²SCAN single point in our DFT code (232 atoms): 2,767 s on 16 vCPUs (Intel Xeon).", "r²SCAN single point in our DFT code, 3 runs (182 to 204 atoms): 383 to 409 s each on 16 vCPUs (Intel Xeon)."]}